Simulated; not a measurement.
{"about": "The threshold displacement energy is the least kinetic energy that one atom of a crystal has to be given for a defect to be left behind. It decides which ions and electrons damage the crystal in plasma etching, ion implantation and electron microscopy, and it depends strongly on the direction of the kick.", "case": "N on a threefold axis, bonded to 3 Si, in Si3N4 (β-Si₃N₄ structure), kicked in one direction (random direction 3, along [−0.81 1 −0.19 −0.42], 18° from pointing at a bonded neighbour)", "series": ["Displacing N on a threefold axis, bonded to 3 Si, in Si3N4 (β-Si₃N₄ structure), as the kick's direction (indexed in hexagonal axes) changes", "Displacing an atom X on a threefold axis, bonded to 3 A, in crystals A3X4 of the β-Si₃N₄ structure, with the kick's direction fixed (random direction 3, along [−0.81 1 −0.19 −0.42], 18° from pointing at a bonded neighbour), as the crystal changes"], "method": "Born–Oppenheimer molecular dynamics in r²SCAN, in VASP (plane waves to 400 eV, the PAW files Si_GW, N_GW_new, the Γ point alone, no spin, and Gaussian smearing of 0.1 eV), in a cell of 182 atoms at the lattice constants of r²SCAN. One atom of the relaxed crystal is given the kick, and our own velocity Verlet integrator moves the atoms on VASP's forces. Friction on the half of the atoms that lie farthest from the kick stands in for the rest of the crystal. A trajectory ends once every atom is back on a site of its own element, though not necessarily its first one, or once the damage has stopped changing. What is left is then relaxed, and counts as damage if an atom is still out of place and the cell lies over 0.5 eV above the perfect one. The kick is raised in strides of 20%, or more while no atom gets far, and the first stride that leaves damage is halved. Where an atom first went over 1.8 bonds and came back, at under two thirds of the threshold, the kicks 9.5% on either side are tried too.", "limits": "The nuclei are classical and start at rest, with no thermal or zero-point motion, which would blur the threshold. The electrons stay in their lowest state without spin, so excited states and doping play no part. The cell as a whole is neutral, though a vacancy and an interstitial in it can take opposite charges. Damage counts as lasting if it's still there at the end, however small the barrier to its healing, so much of it may not survive at room temperature. A stronger kick doesn't always leave more damage, and a narrow window of damage can be missed between the kicks that were tried, or below them.", "tests_of_the_method": "The cell's size, the friction and the rules for ending a trajectory were tested without DFT, on 180 thresholds in eight classical models of Si, diamond, SiC, GaN, CdTe, quartz and MgO, against longer runs in cells of about 4,000 atoms with no friction, and with the damage relaxed in both. Of the thresholds for any damage, 60% were the same and 86% within 20%, but 8% differed by over a factor of 1.5, and those for a vacancy and an interstitial did about as well. In the same models a search in steps of 9.5% found a lower window of damage in a tenth of the cases, a median 30% lower. The PAW files' errors at short range are from two free atoms' energy in r²SCAN, in VASP at 400 eV, less that with all electrons, in PySCF. Of 24 relaxed vacancy–interstitial pairs that were drawn at random (in Al2O3, AlN, GaAs, Ge, MgO, Si3N4, SiC, SiGe, SiO2), and run for 0.5 ps at about 250 K, 24 lasted. ", "lab_check": "In crystals of this sort these thresholds haven't been checked against measurements. In oxides, the same method's least thresholds for O came out 60% and 72% under two measured ones.", "crystal_in_r²SCAN": {"name": "Si3N4 (β-Si₃N₄ structure)", "axes_in_which_directions_are_indexed_Å": {"a": [7.602, 0.0, 0.0], "b": [-3.801, 6.584, 0.0], "c": [0.0, 0.0, 2.905]}, "volume_per_atom_Å³": 10.39, "masses_Da": {"Si": 28.08, "N": 14.01}, "shortest_distance_between_the_supercell's_images_Å": 13.2, "the_struck_atom's_bonds_Å": {"Si": [1.73, 1.73, 1.73]}, "the_struck_atom's_Bader_charge": -2.31, "mean_Bader_charges": {"Si": 3.08, "N": -2.31}}, "direction": {"name": "random direction 3, along [−0.81 1 −0.19 −0.42], 18° from pointing at a bonded neighbour", "unit_vector": [-0.757, 0.646, -0.101], "atoms_near_its_line": [{"element": "Si", "ahead_Å": 1.64, "aside_Å": 0.55}, {"element": "N", "ahead_Å": 2.61, "aside_Å": 0.95}]}, "threshold_displacement_energy_in_r²SCAN": {"for_any_lasting_damage": {"eV": 31.1, "between_eV": [29.7, 32.6]}, "for_a_vacancy_and_an_interstitial": {"eV": 31.1, "between_eV": [29.7, 32.6]}, "about": "Each is the middle of the two kicks that it lies between. The second needs an empty site: one that is left over when as many sites as possible are each given an atom of their own, within 0.8 of their shortest bond, or 0.65 for an atom of another element that has a nearer site. The second is usually sought up to three times the first, or 153 eV. The first also counts switched bonds and swapped atoms, if they cost over 0.5 eV. Either counts damage among any of the crystal's elements, and not only the struck one."}, "kicks_tried_in_r²SCAN": [{"kick_eV": 11.9, "outcome": "no damage: the crystal healed", "farthest_move_of_the_struck_atom_Å": 0.63, "most_kinetic_energy_of_another_atom_eV": 4.7, "fs": 137, "steps": 66, "drift_in_energy_as_percent_of_the_kick": 5.2}, {"kick_eV": 14.3, "outcome": "no damage: the crystal healed", "farthest_move_of_the_struck_atom_Å": 0.72, "most_kinetic_energy_of_another_atom_eV": 6.0, "fs": 145, "steps": 72, "drift_in_energy_as_percent_of_the_kick": 4.3}, {"kick_eV": 17.2, "outcome": "no damage: the crystal healed", "farthest_move_of_the_struck_atom_Å": 0.83, "most_kinetic_energy_of_another_atom_eV": 7.3, "fs": 133, "steps": 74, "drift_in_energy_as_percent_of_the_kick": 3.2}, {"kick_eV": 20.6, "outcome": "no damage: the crystal healed", "farthest_move_of_the_struck_atom_Å": 0.97, "most_kinetic_energy_of_another_atom_eV": 8.9, "fs": 161, "steps": 96, "drift_in_energy_as_percent_of_the_kick": 1.5}, {"kick_eV": 24.8, "outcome": "no damage: the crystal healed", "farthest_move_of_the_struck_atom_Å": 1.25, "most_kinetic_energy_of_another_atom_eV": 10.9, "fs": 153, "steps": 90, "drift_in_energy_as_percent_of_the_kick": 0.7}, {"kick_eV": 29.7, "outcome": "no damage: the crystal healed", "farthest_move_of_the_struck_atom_Å": 2.62, "most_kinetic_energy_of_another_atom_eV": 13.1, "fs": 216, "steps": 106, "drift_in_energy_as_percent_of_the_kick": 0.8}, {"kick_eV": 32.6, "outcome": "damage (empty sites: 1 N; atoms between sites or sharing one: 2 N)", "farthest_move_of_the_struck_atom_Å": 3.54, "most_kinetic_energy_of_another_atom_eV": 14.4, "stored_energy_eV": 9.64, "fs": 316, "steps": 133, "drift_in_energy_as_percent_of_the_kick": 1.1}, {"kick_eV": 35.7, "outcome": "damage (empty sites: 1 N; atoms between sites or sharing one: 2 N)", "farthest_move_of_the_struck_atom_Å": 3.58, "most_kinetic_energy_of_another_atom_eV": 15.8, "stored_energy_eV": 9.64, "fs": 477, "steps": 198, "drift_in_energy_as_percent_of_the_kick": 1.0}], "course_of_the_weakest_damaging_kick_in_r²SCAN": {"kick_eV": 32.6, "columns": ["fs", "the struck atom's distance from its site, Å", "its kinetic energy, eV", "the cell's potential energy, eV"], "rows": [[2.66, 0.54, 23.09, 9.19], [3.75, 0.71, 13.26, 17.52], [5.68, 0.88, 7.5, 14.48], [8.24, 0.99, 10.68, 6.91], [11.95, 1.2, 6.49, 13.29], [17.44, 1.53, 3.77, 15.14], [26.92, 2.2, 3.61, 17.68], [38.41, 2.79, 1.11, 24.62], [57.92, 3.31, 1.06, 26.12], [87.71, 3.2, 0.82, 21.27], [130.21, 2.8, 0.17, 19.7], [197.01, 3.36, 0.06, 20.36], [291.49, 3.0, 0.03, 15.57]], "highest_potential_energy": {"eV": 26.19, "as_percent_of_the_kick": 80, "fs": 55.5, "the_struck_atom's_distance_from_its_site_Å": 3.26}, "most_kinetic_energy_of_another_atom": {"element": "Si", "eV": 14.39, "fs": 8.2}, "closest_approaches_Å": {"N–N": 1.29, "N–Si": 1.11, "Si–Si": 2.37}, "error_of_the_PAW_files_for_two_free_atoms_that_close_as_percent_of_the_kick": {"N–N": 0.1, "N–Si": -0.3}}, "what_it_leaves_in_r²SCAN": {"kick_eV": 32.6, "the_struck_atom_ends": "sharing a site of N with an atom of N, 3.1 Å from its start", "empty_sites": [{"element": "N", "from_the_struck_atom's_site_Å": 0.0}], "atoms_out_of_place": 2, "those_atoms": [{"atom": "the struck N (number 6)", "moved_Å": 3.11, "nearest_site": "N", "from_that_site_Å": 1.05, "from_the_nearest_empty_site_or_its_periodic_image_Å": 3.11, "shares_that_site_with_number": 9, "neighbours_Å": [["N", 1.4], ["Si", 1.65], ["Si", 1.83]]}, {"atom": "another N (number 9)", "moved_Å": 0.48, "nearest_site": "N", "from_that_site_Å": 0.48, "from_the_nearest_empty_site_or_its_periodic_image_Å": 2.47, "shares_that_site_with_number": 6, "neighbours_Å": [["N", 1.4], ["Si", 1.68], ["Si", 1.69]]}], "atoms_that_took_a_like_atom's_site": 0, "stored_energy_eV": 9.64, "stored_as_percent_of_the_kick": 30}, "energies_by_method": {"about": "Single points in VASP, without spin, on the r²SCAN structures from the kick of 32.6 eV, each less the perfect cell's energy in the same method. They show how far the methods agree on the energies behind the threshold, and aren't thresholds themselves.", "potential_energy_of_its_highest_frame": {"r²SCAN": {"eV": 26.19}, "PBEsol": {"eV": 23.96, "percent_over_r²SCAN": -8.5}, "RPBE": {"eV": 24.29, "percent_over_r²SCAN": -7.3}, "HSE06": {"eV": 26.36, "percent_over_r²SCAN": 0.6}, "with_other_settings": {"r²SCAN on four k-points": {"eV": 26.2, "percent_over_r²SCAN": 0.0}}, "the_methods_agree_on_its_sign": true}, "energy_stored_in_the_relaxed_damage": {"r²SCAN": {"eV": 9.64}, "PBEsol": {"eV": 8.9, "percent_over_r²SCAN": -7.7}, "RPBE": {"eV": 9.23, "percent_over_r²SCAN": -4.3}, "HSE06": {"eV": 9.49, "percent_over_r²SCAN": -1.6}, "with_other_settings": {"r²SCAN on four k-points": {"eV": 9.65, "percent_over_r²SCAN": 0.0}}, "the_methods_agree_on_its_sign": true}, "spin": "In r²SCAN, a start from parallel moments on the atoms around the damage finds no lower state with spin."}, "projectiles_from_r²SCAN's_threshold_for_any_damage": {"about": "The least energy with which each could hand a free atom of this element 31.1 eV, in one head-on collision. These aren't a real ion's thresholds: it loses energy on its way in and pushes on several atoms at once, but in a compound can hand on more by way of another element's atom.", "ions_eV": {"H": 124.0, "He": 45.0, "B": 31.6, "F": 31.8, "Ar": 40.5, "As": 58.6, "Xe": 89.3}, "electron_keV": 170.0}, "structures": {"about": "Lengths are in Å, positions are Cartesian, and atoms are counted from 0.", "primitive_cell": {"symbols": ["Si", "Si", "Si", "Si", "Si", "Si", "N", "N", "N", "N", "N", "N", "N", "N"], "cell": [[7.6021, 0.0, 0.0], [-3.8011, 6.5836, 0.0], [0.0, 0.0, 2.9051]], "positions": [[-1.592, 5.0628, 2.1788], [5.3931, 1.5208, 0.7263], [3.5885, 3.9102, 0.7263], [0.2125, 2.6735, 2.1788], [1.3795, 5.431, 2.1788], [2.4215, 1.1527, 0.7263], [0.0, 4.3891, 2.1788], [3.8011, 2.1945, 0.7263], [2.3935, 0.2036, 2.1788], [1.4075, 6.38, 0.7263], [-2.428, 4.6126, 0.7263], [6.229, 1.9711, 2.1788], [2.7806, 4.409, 2.1788], [1.0204, 2.1746, 0.7263]]}, "struck_atom_of_the_primitive_cell": 6, "supercell_in_primitive_vectors": [[2, 1, 0], [1, -1, 1], [1, 0, -4]], "struck_atom_of_the_supercell": {"number": 6, "starts_at": [0.0, 4.389, 2.179]}, "supercell_after_the_kick_of_32.6_eV": {"symbols": ["Si", "Si", "Si", "Si", "Si", "Si", "N", "N", "N", "N", "N", "N", "N", "N", "Si", "Si", "Si", "Si", "Si", "Si", "N", "N", "N", "N", "N", "N", "N", "N", "Si", "Si", "Si", "Si", "Si", "Si", "N", "N", "N", "N", "N", "N", "N", "N", "Si", "Si", "Si", "Si", "Si", "Si", "N", "N", "N", "N", "N", "N", "N", "N", "Si", "Si", "Si", "Si", "Si", "Si", "N", "N", "N", "N", "N", "N", "N", "N", "Si", "Si", "Si", "Si", "Si", "Si", "N", "N", "N", "N", "N", "N", "N", "N", "Si", "Si", "Si", "Si", "Si", "Si", "N", "N", "N", "N", "N", "N", "N", "N", "Si", "Si", "Si", "Si", "Si", "Si", "N", "N", "N", "N", "N", "N", "N", "N", "Si", "Si", "Si", "Si", "Si", "Si", "N", "N", "N", "N", "N", "N", "N", "N", "Si", "Si", "Si", "Si", "Si", "Si", "N", "N", "N", "N", "N", "N", "N", "N", "Si", "Si", "Si", "Si", "Si", "Si", "N", "N", "N", "N", "N", "N", "N", "N", "Si", "Si", "Si", "Si", "Si", "Si", "N", "N", "N", "N", "N", "N", "N", "N", "Si", "Si", "Si", "Si", "Si", "Si", "N", "N", "N", "N", "N", "N", "N", "N"], "cell": [[11.4032, 6.5836, 0.0], [11.4032, -6.5836, 2.9051], [7.6021, 0.0, -11.6204]], "positions": [[-1.97, 5.24, 2.18], [5.43, 1.51, 0.73], [3.61, 3.87, 0.72], [0.26, 2.75, 2.19], [1.33, 5.12, 2.28], [2.43, 1.17, 0.72], [0.63, 7.08, 0.76], [3.84, 2.17, 0.72], [2.42, 0.23, 2.17], [1.39, 5.91, 0.81], [-2.45, 4.61, 0.7], [6.26, 1.97, 2.18], [2.83, 4.28, 2.22], [1.03, 2.2, 0.72], [6.02, 5.07, -6.53], [13.05, 1.51, -7.98], [11.24, 3.86, -7.95], [7.82, 2.65, -6.53], [8.99, 5.41, -6.54], [10.05, 1.15, -7.98], [7.6, 4.37, -6.59], [11.45, 2.16, -7.95], [10.02, 0.22, -6.52], [8.96, 6.29, -8.02], [5.14, 4.61, -7.97], [13.87, 1.97, -6.52], [10.4, 4.39, -6.53], [8.63, 2.15, -7.97], [6.01, 5.06, -3.63], [13.02, 1.53, -5.08], [11.2, 3.91, -5.07], [7.81, 2.67, -3.63], [8.98, 5.42, -3.64], [10.04, 1.17, -5.07], [7.6, 4.39, -3.65], [11.42, 2.2, -5.06], [10.0, 0.21, -3.63], [9.0, 6.36, -5.09], [5.17, 4.61, -5.09], [13.84, 1.97, -3.61], [10.39, 4.41, -3.62], [8.63, 2.18, -5.08], [6.01, 5.06, -0.73], [12.99, 1.52, -2.16], [11.19, 3.91, -2.17], [7.82, 2.69, -0.73], [8.98, 5.44, -0.73], [10.02, 1.16, -2.18], [7.6, 4.41, -0.74], [11.4, 2.2, -2.17], [9.98, 0.21, -0.74], [9.0, 6.37, -2.19], [5.18, 4.6, -2.18], [13.82, 1.95, -0.7], [10.39, 4.43, -0.72], [8.63, 2.19, -2.18], [6.01, 5.05, 2.18], [12.98, 1.5, 0.78], [11.19, 3.93, 0.74], [7.87, 2.66, 2.21], [8.93, 5.48, 2.16], [10.0, 1.16, 0.72], [7.6, 4.39, 2.18], [11.39, 2.2, 0.75], [9.89, 0.21, 2.13], [8.95, 6.42, 0.71], [5.17, 4.61, 0.73], [13.84, 2.05, 2.19], [10.4, 4.6, 2.14], [8.64, 2.22, 0.72], [13.63, 5.05, -6.53], [20.49, 1.91, -7.99], [18.75, 4.2, -8.0], [15.47, 2.67, -6.57], [16.54, 5.49, -6.52], [17.92, 1.14, -8.02], [15.22, 4.39, -6.53], [18.92, 2.57, -8.01], [17.49, 0.24, -6.5], [16.57, 6.42, -8.0], [12.8, 4.6, -7.98], [21.45, 2.04, -6.54], [18.0, 4.6, -6.5], [16.3, 2.16, -7.99], [13.61, 5.07, -3.63], [20.58, 1.46, -5.16], [18.8, 3.93, -5.11], [15.41, 2.69, -3.62], [16.58, 5.43, -3.63], [17.61, 1.19, -5.05], [15.2, 4.4, -3.62], [19.01, 2.19, -5.13], [17.59, 0.21, -3.62], [16.55, 6.41, -5.06], [12.78, 4.61, -5.08], [21.42, 1.91, -3.68], [17.99, 4.41, -3.65], [16.23, 2.21, -5.07], [13.61, 5.07, -0.72], [20.59, 1.5, -2.21], [18.79, 3.9, -2.2], [15.4, 2.67, -0.71], [16.59, 5.42, -0.73], [17.61, 1.16, -2.17], [15.2, 4.39, -0.72], [19.0, 2.19, -2.2], [17.58, 0.2, -0.72], [16.63, 6.37, -2.17], [12.78, 4.62, -2.17], [21.42, 1.96, -0.75], [17.98, 4.39, -0.74], [16.22, 2.18, -2.17], [13.64, 5.1, 2.17], [20.59, 1.51, 0.71], [18.79, 3.9, 0.71], [15.43, 2.7, 2.18], [16.6, 5.44, 2.18], [17.61, 1.15, 0.73], [15.22, 4.42, 2.18], [19.0, 2.18, 0.72], [17.57, 0.2, 2.18], [16.65, 6.37, 0.72], [12.79, 4.62, 0.73], [21.42, 1.94, 2.16], [17.99, 4.39, 2.16], [16.22, 2.18, 0.73], [21.24, 5.09, -6.53], [28.2, 1.54, -7.99], [26.36, 3.88, -8.01], [23.03, 2.7, -6.54], [24.2, 5.45, -6.53], [25.22, 1.14, -7.99], [22.83, 4.41, -6.54], [26.6, 2.19, -7.98], [25.19, 0.2, -6.54], [24.26, 6.38, -7.99], [20.41, 4.72, -7.99], [29.06, 2.04, -6.54], [25.61, 4.42, -6.54], [23.85, 2.21, -7.99], [21.21, 5.07, -3.64], [28.21, 1.55, -5.09], [26.35, 3.88, -5.07], [22.99, 2.66, -3.65], [24.17, 5.43, -3.62], [25.22, 1.14, -5.09], [22.79, 4.38, -3.64], [26.6, 2.19, -5.09], [25.19, 0.2, -3.63], [24.23, 6.38, -5.08], [20.39, 4.62, -5.09], [29.03, 1.98, -3.62], [25.57, 4.41, -3.63], [23.84, 2.18, -5.09], [21.21, 5.07, -0.74], [28.18, 1.54, -2.17], [26.39, 3.92, -2.18], [23.01, 2.67, -0.74], [24.19, 5.43, -0.71], [25.22, 1.15, -2.18], [22.8, 4.39, -0.73], [26.59, 2.21, -2.19], [25.18, 0.2, -0.73], [24.21, 6.38, -2.17], [20.37, 4.61, -2.19], [29.04, 1.97, -0.72], [25.59, 4.4, -0.73], [23.81, 2.17, -2.19], [21.2, 5.09, 2.13], [28.21, 1.5, 0.73], [26.42, 3.87, 0.71], [22.99, 2.64, 2.16], [24.19, 5.28, 2.15], [25.22, 1.15, 0.72], [22.75, 4.33, 2.14], [26.62, 2.16, 0.7], [25.19, 0.21, 2.18], [24.22, 6.35, 0.77], [20.36, 4.6, 0.7], [29.05, 1.97, 2.18], [25.61, 4.31, 2.16], [23.82, 2.16, 0.71]]}}, "run_times": ["r²SCAN relaxation of the crystal's own cell in VASP (14 atoms): 129 s on 16 vCPUs (Intel Xeon).", "r²SCAN relaxation in VASP (182 atoms): 429 s on 32 vCPUs (AMD EPYC).", "a leg of a r²SCAN trajectory in VASP, 17 runs (182 atoms): 572 to 3,705 s each on 32 vCPUs (AMD EPYC, Intel Xeon).", "r²SCAN relaxation after a trajectory, in VASP, 2 runs (182 atoms): 379 to 1,063 s each on 32 vCPUs (AMD EPYC).", "single points in VASP (r²SCAN, PBEsol, RPBE), 3 runs (182 atoms): 168 to 2,126 s each on 32 vCPUs (AMD EPYC).", "single point in VASP (r²SCAN), 4 runs (182 atoms): 294 to 512 s each on 32 vCPUs (AMD EPYC, Intel Xeon).", "single points in VASP (r²SCAN, HSE06), 3 runs (182 atoms): 1,104 to 1,400 s each on 32 vCPUs (AMD EPYC).", "r²SCAN single point in VASP, with Bader's charges by critic2 (182 atoms): 214 s on 32 vCPUs (AMD EPYC)."]}